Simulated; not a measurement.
{"formula": "Ni3Te2", "space_group": "R32", "property": "optical response and colour of a metal", "method": {"name": "r²SCAN", "program": "dft", "known_error": "In our tests on 21 metals, its reflectance near 633 nm missed the measured one by 4 percentage points in the median, but by 19 to 28 in copper, TiN and AuAl₂, and in an earlier test by 38 in VN."}, "notes": ["The spectrum is that of independent particles, without local fields or spin–orbit coupling. The free electrons' damping isn't calculated, but taken as 0.1 eV. The transitions between bands are smeared by 0.1 eV, and their lifetimes, which would smooth peaks and dips, are left out.", "A reflectance is a flat surface's at normal incidence, and the colour is that of its mirror reflection in daylight. They and ε are means over polarisations. The film is free-standing and has that mean ε, and the sunlight is AM1.5G. The sphere is far smaller than the wavelength, and a value for a range is a mean over photon energy.", "The lowest plasmon is taken as the first energy at which ε₁ rises through zero with an ε₂ under 2, or under 5 if that zero is sharp. The strongest peak of energy loss can lie far higher. Over 8 eV ε₁ often grazes zero, so the plasmon can be many eV wide, and another zero could have counted. Its energy hasn't been tested against measurement."], "structure": {"cell": {"a": 6.334, "c": 7.592}, "sites": [["Ni", "9d", 0.2408, 0, 0], ["Te", "6c", 0, 0, 0.2643]], "relaxed_in": "r²SCAN", "starting_structure": "a calculated one from the Alexandria database"}, "values": {"unscreened_plasma_energy_of_free_electrons_eV": 3.6, "least_unscreened_plasma_energy_over_polarisations_eV": 3.55, "polarisation_of_plasmon_and_onset": "none, as they are those of the mean ε", "lowest_plasmon_eV": 19.07, "interband_onset_eV": null, "reflectance_percent": {"450 nm": 50, "550 nm": 59, "633 nm": 59, "650 nm": 61}, "permittivity_at_633_nm": {"ε1": -6.3, "ε2": 16}, "interband_ε2": {"0.5 eV": 44, "0.75 eV": 54, "1 eV": 45, "1.25 eV": 30, "1.5 eV": 30, "2 eV": 16, "3 eV": 6.4, "5 eV": 7.4}, "plasmonic_quality_−ε1/ε2_at_633_nm": 0.39, "colour_CIELAB": {"L*": 81, "a*": -1, "b*": 7, "C*": 7}, "sunlight_absorbed_by_an_opaque_piece_percent": 40, "daylight_through_a_10_nm_film_percent": 31, "width_of_hyperbolic_range_eV": 0.0, "absorption_of_a_small_sphere_in_water_um2_per_um3": {"400 to 700 nm": 27, "700 to 1350 nm": 4.7}, "mean_interband_ε2_from_800_to_2500_nm": 41}, "ground_state": {"method": "r²SCAN", "program": "dft", "energy_above_hull_meV_per_atom": 0, "magnetic_order": "none"}, "notes_on_the_results": {"notes": ["The free electrons' plasma energy is 3.60 eV (3.6 across c and 3.5 along c). The mean ε₁ first rises through zero at 0.46 eV, but with an ε₂ of 54 that is too damped to count as a plasmon. The lowest zero that is sharp, or has little loss, is the plasmon at 19.07 eV.", "Up to 8 eV, the mean ε₂ of the transitions between bands has local peaks of 55 at 0.8 eV and 9.4 at 4.7 eV. It is already over 1 at 0.3 eV, the lowest energy that is looked at, so no onset is given. A clear window, in which it stays under 1 just above the plasmon, is looked for only where the plasmon lies under 5 eV.", "Between 0.5 and 5 eV, a small sphere of it in water absorbs with its most prominent peak at 3.17 eV, where its cross-section for each volume is 69 μm² per μm³ and ε is −2.3 + 4.3i for the polarisation that absorbs most. The sphere's plasmon needs ε₁ near −3.5 and a small ε₂.", "From 4.89 eV to 5.14 eV, ε₁ is negative for one polarisation and positive for another, and that is the widest of several such stretches. But to count as hyperbolic it has to be larger in size than ε₂ in both, and no such range is 0.05 eV wide. Within that stretch it comes nearest at 4.94 eV, where ε is −0.48 + 7.9i across c and 0.53 + 8.2i along c."]}, "run_times": {"this_property": ["r²SCAN single point with independent-particle optics (5 atoms, 686 k-points, 87 bands, k·p interpolation between the k-points): 72 s on 4 vCPUs (AMD EPYC)."]}}